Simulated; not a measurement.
{"title": "A matched pair for the selective deposition of Ru: RuCp₂, with hexyne as the inhibitor, on Cu(111) and on SiOCH", "precursor": "RuCp₂ [bis(cyclopentadienyl)ruthenium]", "inhibitor": "hexyne [3-hexyne]", "co-reactant": "H₂ [hydrogen]", "series": ["Selective deposition: each precursor, after hexyne [3-hexyne], on two surfaces. The first is bare Cu(111), and the second is methylated amorphous SiO₂ (a model of SiOCH), with 2.8 Si–CH₃ and 1.4 OH per nm²", "Selective deposition: RuCp₂ [bis(cyclopentadienyl)ruthenium], after each inhibitor, on two surfaces. The first is bare Cu(111), and the second is methylated amorphous SiO₂ (a model of SiOCH), with 2.8 Si–CH₃ and 1.4 OH per nm²"], "method": "Plane-wave PAW DFT, on periodic slabs. Learned potentials quenched any glass and proposed the poses and paths, and r²SCAN+rVV10 refined the lowest, so it gives the structures, bond lengths and charges. The other functionals' energies are single points on those structures, with hybrids only where the slab has a gap. A lower pose or path may exist, and only a few sorts of first reaction were searched. On a layer those were up to three sorts at what is left of the surface, and one attack on the inhibitor.", "known_errors": "Such calculations failed our test of whether they predict a measured selectivity. A kinetic rule, which we fixed beforehand, turned their energies into a call of growth on one surface, on the other, or with no selectivity. It was right for 22 of 50 published cases (44%), where always saying “no selectivity” is right for 25. Of the 25 selective cases it got 6 and had 3 backwards, and it called 9 of the other 25 selective. Where all the functionals agreed it was right for 19 of 38. On 24 further cases it got 11, as does that same guess. This tests the slabs, the energies and that rule together, and says nothing of any one energy's accuracy. The simpler comparisons of rates that are given here weren't tested themselves, and neither they nor the methods' agreement should be read as a forecast of whether or where a film grows. Each surface is one small, ideal patch, which is taken to stay as it is. A rate is that of the most reactive site that was found, however scarce, so a face with few such sites can seem as reactive as one with many. Steps, grain boundaries, dirt, later reactions, the precursor's decomposition in the gas and the growth of nuclei are left out, so a ratio of first steps' rates isn't a film's selectivity. This method's transition states missed our check against measurements: r²SCAN+rVV10 put 18 of 19, mostly of small molecules on silicon and metals, lower against the gas than experiments do, and was off by 0.38 eV on average (76% of their mean size, or 3.7 decades in a rate at 250 °C), and rev-vdW-DF2 by 0.30 eV (59%). A second check judged r²SCAN+rVV10's mean errors by pass marks that we fixed beforehand. Its measurements are mostly of small molecules, and its desorptions mostly of weakly bound ones, near 200 K. The 55 free-energy barriers to desorption from metals were 22% off, mostly too high, which passes, but is no better than guessing one value for all (rev-vdW-DF2 was 30% off, mostly too low, and misses). Without Au and Ag r²SCAN+rVV10's error is 32%, which would miss. The 31 on bare oxides and graphite were 18% off, which passes (rev-vdW-DF2 was 29% off, and misses). The 20 prefactors of desorption were 1.5 decades off, mostly too high, which only just passes, but is no better than guessing one value for all. The 16 free-energy barriers to a first reaction on metals were 26% off, mostly too low, which misses (rev-vdW-DF2 was 26% off, mostly too low, and misses). The 14 free-energy barriers to a layer's decomposition on metals were 51% off, mostly too high, which misses, and is no better than guessing one value for all (rev-vdW-DF2 was 50% off, and misses). The worst was four times too high, in a perfect layer that left its fragments no free site, and 3 more layers gave no value. The 10 chances that a precursor reacts at a collision were 4.2 decades off, too high in 8, which misses, and is no better than guessing one value for all (rev-vdW-DF2 was 4.0 decades off, too high in 8, and misses). About half of those references are our estimates from the dose that saturates a face, whereas the calculation is for its best site. The 12 chances that H₂ or CH₄ reacts at a collision with a metal were 1.6 decades off, too high in 12, which passes (rev-vdW-DF2 was 1.0 decades off, too high in 10, and passes). The 43 full layers' densities were 27% off, which misses. On metals the outcome was right for 42 of 43 molecules that react on heating, and 18 of 27 that leave whole, which misses. Another 5 of its slowest cases hadn't ended. No rate was checked for a precursor of Mo, Ru or Hf, on a native oxide, or for any precursor on a layer. The SiOCH slab may not be in its lowest form. ", "definitions": "Energies are electronic ones, in eV, with no zero-point term. A binding energy, a top and a reaction energy count from the surface and the molecule apart, and are negative where they lie lower. A reaction's top is its highest saddle, or what stands in for one, and its products may lie higher still. Its barrier is that top above the whole molecule's bound state, as it's given. No barrier was searched between that state and the gas or a path's start, so the desorption barrier is taken as the binding's size. A reaction's values are those of the site where its path was followed, and its product may lie lower at another. A table of the fastest reaction's rates takes each method's own fastest at each temperature. But on a layer each reaction's way in from the gas was followed too, and gives the top where it's the harder step. A layer's loss counts from the intact layer, with any co-reactant apart. It's that of one of the better-held molecules, so a weaker one may go sooner, and the last ones later. A method that has no value for it is given r²SCAN+rVV10's in the fates. Those and the uptakes are a freshly dosed layer's, before any co-reactant. A star marks what is bound to the surface, and ·H a molecule or ligand that has taken up a hydrogen.", "rates": {"about": "Rates are by transition-state theory, from each named method's energies on r²SCAN+rVV10's structures, with a value for each temperature. The spread is the range of the methods' logarithms. rev-vdW-DF2 and optB88-vdW are close kin, so their agreement shows little. Gases are ideal, with their translation, rigid rotation, symmetry number and spin. Calculated vibrations are r²SCAN+rVV10's harmonic ones, of the whole molecule and of the surface's light atoms that it engages. A small imaginary one counts as real, and any under 50 cm⁻¹ is raised to that. Estimated vibrations come from a rule of ours, which turns a gas's rigid motions into soft vibrations and is fitted to calculated ones, so their prefactors are only typical ones. On 919 calculated states, most of them outside that fit, it misses the free energy's thermal part by 12% on average (about 13-fold in a rate at 280 °C), and by far more with bulky ligands, so it's shifted to match a like calculated state where there is one. For a bulky precursor that is bonded or reacting on an insulator's layer, that shift instead comes from fits of ours to how tightly its structure is held, made on about 4,000 calculated states. With each face left out in turn, they miss those states' thermal part by 5% on average (about threefold in a rate at 250 °C). They're less sure in the most crowded states, and at a top that is no saddle. On a conductor's layer the same fits are used, and are less sure, since they were made on insulators. They're corrected there by half of their mean miss on the clean face, for that precursor or else for others. Every site is taken to cover 0.2 nm², to match the calculated one, to ignore its neighbours and to trap each molecule that strikes it while it's empty. Desorption follows from that by detailed balance. “At once” marks a constant over kT/h, about 10¹³ s⁻¹, where this theory fails and no spread is given. A reaction's rate is how fast an unreacted site is converted for good, if that were its only reaction. A product can fall back until its by-product leaves, or until a further step uses it up, which is assumed to take a second. Only the time that a site spends unreacted is counted, so a rate can exceed that step's. A layer's group that leaves as a molecule counts as lost only once it's in the gas. An H atom that splits off an arriving molecule on a metal is assumed not to return. The rate includes the wait for a molecule, so it can't exceed the collisions, and methods that all reach that limit may still differ on the barrier. Tunnelling, other conformers and a weakly bound molecule's free gliding are left out, so the spread isn't the whole error. These are single steps on an ideal face, and not rates of growth.", "celsius": [150, 250, 350], "pressures_Pa": {"precursor": 10, "inhibitor": 100, "co-reactant": 100}}, "surfaces": {"Cu(111)": {"is": "bare Cu(111)", "work_function_eV": {"r²SCAN+rVV10": 4.93}}, "SiOCH": {"is": "methylated amorphous SiO₂ (a model of SiOCH), with 2.8 Si–CH₃ and 1.4 OH per nm²", "note": "This is one patch of 1.5 nm² of one glass, whose sites differ from each other and from other patches'. It has strained small rings, and hollows about 5 Å deep. Its methyls are all on top, where a real low-k film also has them inside, and often pores.", "slab's_band_edges_from_the_vacuum_eV": {"r²SCAN+rVV10": {"highest_filled": -7.73, "lowest_empty": -1.43}, "HSE06-D3(BJ)": {"highest_filled": -8.57, "lowest_empty": -1.24}}}}, "precursor_on_the_clean_surfaces": {"Cu(111)": {"cell": "0.88 nm², 64 atoms before the gas, 4×4 k-points and 510 eV", "whole_molecule": {"shortest_distances_Å": {"its C to the face's Cu": 2.85}, "bader_charge_of_the_bound_molecule_e": 0.02, "binding_energy_eV": {"r²SCAN+rVV10": -0.81, "rev-vdW-DF2": -0.57, "optB88-vdW": -0.68, "spread": "0.24 eV (30%)"}, "vibrations": "calculated", "desorption": {"log10_prefactor_per_second_at_250_C": 15.9, "log10_rate_constant_per_second": {"r²SCAN+rVV10": [7.4, 9.0, 10.1], "rev-vdW-DF2": [10.3, 11.4, 12.1], "optB88-vdW": [8.9, 10.2, 11.1], "spread": [2.9, 2.4, 2.0]}}}, "fastest_reaction_by_r²SCAN+rVV10_at_250_C": {"equation": "RuCp₂ → C₁₀H₉Ru* + H*, by C–H scission", "doubts": ["Some of these results are doubtful; see the notes after them."], "sort": "scission of one of its C–H bonds", "lengths_at_its_top_Å": {"C–H, parting": 1.71}, "bader_charge_of_the_gas's_atoms_at_its_end_e": -0.64, "barrier_eV": {"r²SCAN+rVV10": 1.03, "rev-vdW-DF2": 1.03, "optB88-vdW": 1.08, "spread": "0.05 eV (5%)"}, "top_eV": {"r²SCAN+rVV10": 0.22, "rev-vdW-DF2": 0.47, "optB88-vdW": 0.4, "spread": "0.25 eV (114%)"}, "reaction_energy_eV": {"r²SCAN+rVV10": -0.73, "rev-vdW-DF2": -0.23, "optB88-vdW": -0.27, "spread": "0.50 eV (68%)"}, "vibrations": "calculated", "log10_prefactor_per_second_at_250_C": 12.3, "notes_on_the_results": {"doubts": ["By r²SCAN+rVV10 at 250 °C its H could return within a second, so its rate holds only if that H is carried off.", "Its reaction energy is that of a lower form of the product, to which no way was calculated."]}}, "log10_rate_of_the_fastest_reaction_per_site_per_second": {"r²SCAN+rVV10": [-1.4, -1.1, -0.9], "rev-vdW-DF2": [-4.4, -3.5, -2.8], "optB88-vdW": [-3.6, -2.8, -2.3], "spread": [3.0, 2.4, 1.9]}, "other_reactions": [{"equation": "RuCp₂ → Ru(C₅H₅)* + C₅H₅*", "doubts": ["Some of these results are doubtful; see the notes after them."], "r²SCAN+rVV10": {"top_eV": 1.75, "reaction_energy_eV": -0.65}, "notes_on_the_results": {"doubts": ["Its saddle is very loose, or another motion's."]}}]}}, "inhibitor_on_the_clean_surfaces": {"Cu(111)": {"cell": "0.88 nm², 64 atoms before the gas, 4×4 k-points and 510 eV", "whole_molecule": {"shortest_distances_Å": {"its C to the face's Cu": 2.06}, "its_most_stretched_bond": "C–C, by 14%", "bader_charge_of_the_bound_molecule_e": -0.64, "binding_energy_eV": {"r²SCAN+rVV10": -1.9, "rev-vdW-DF2": -1.41, "optB88-vdW": -1.36, "spread": "0.54 eV (28%)"}, "vibrations": "calculated", "desorption": {"log10_prefactor_per_second_at_250_C": 18.7, "log10_rate_constant_per_second": {"r²SCAN+rVV10": [-3.5, 0.7, 3.6], "rev-vdW-DF2": [2.3, 5.4, 7.5], "optB88-vdW": [3.0, 6.0, 8.0], "spread": [6.5, 5.3, 4.4]}}}, "fastest_reaction_by_r²SCAN+rVV10_at_250_C": {"equation": "hexyne → C₆H₉* + H*, by C–H scission", "doubts": ["Some of these results are doubtful; see the notes after them."], "sort": "scission of one of its C–H bonds", "lengths_at_its_top_Å": {"C–H, parting": 1.68}, "bader_charge_of_the_gas's_atoms_at_its_end_e": -0.85, "barrier_eV": {"r²SCAN+rVV10": 1.2, "rev-vdW-DF2": 1.21, "optB88-vdW": 1.3, "spread": "0.10 eV (8%)"}, "top_eV": {"r²SCAN+rVV10": -0.71, "rev-vdW-DF2": -0.2, "optB88-vdW": -0.06, "spread": "0.65 eV (92%)"}, "reaction_energy_eV": {"r²SCAN+rVV10": -1.31, "rev-vdW-DF2": -0.74, "optB88-vdW": -0.63, "spread": "0.68 eV (52%)"}, "vibrations": "calculated", "log10_prefactor_per_second_at_250_C": 13.7, "notes_on_the_results": {"doubts": ["By r²SCAN+rVV10 at 250 °C its H could return within a second, so its rate holds only if that H is carried off.", "Its reaction energy is that of a lower form of the product, to which no way was calculated."]}}, "log10_rate_of_the_fastest_reaction_per_site_per_second": {"r²SCAN+rVV10": [1.2, 3.6, 5.0], "rev-vdW-DF2": [1.0, 3.1, 2.9], "optB88-vdW": [0.0, 1.9, 1.7], "spread": [1.2, 1.7, 3.3]}}}, "inhibitor_layers": {"Cu(111)": {"form": "a layer of C₆H₉ from hexyne, held by C–Cu bonds (hexyne → C₆H₉* + ½ H₂)", "molecules_in_the_cell": 4, "molecules_per_nm2": 2.7, "height_Å": 4.5, "bonds_to_the_face": {"C–Cu": {"for_each_molecule": 7.0, "mean_Å": 2.12}}, "share_of_the_face_hidden_from_above": 0.88, "widest_opening_from_above_Å": 2.2, "widest_opening_with_one_missing_Å": 3.4, "energy_of_adding_the_first_eV": {"r²SCAN+rVV10": -0.95, "rev-vdW-DF2": -0.55, "optB88-vdW": -0.5, "spread": "0.45 eV (47%)"}}, "SiOCH": {"no_layer": "No layer was built, since by r²SCAN+rVV10 the whole molecule leaves within a second even at 100 °C, and no reaction that was found would leave a lasting product within an hour at 1 kPa and up to 400 °C."}}, "precursor_on_a_full_layer": {"Cu(111)": {"note": "These take the layer as given, though r²SCAN+rVV10 doesn't show it to stay at 150 °C.", "cell": "1.48 nm², with 168 atoms in the slab and its layer, 2×2 k-points and a cutoff of 510 eV", "not_searched": ["No attack on the inhibitor was searched, since none of the usual sorts suits it and this precursor.", "The clean face's reaction RuCp₂ → Ru(C₅H₅)* + C₅H₅* wasn't searched here."], "whole_molecule": {"shortest_distances_Å": {"its Ru to an inhibitor's H": 2.94}, "height_of_its_Ru_above_the_undisturbed_layer's_highest_heavy_atom_Å": 2.3, "bader_charge_of_the_bound_molecule_e": 0.02, "binding_energy_eV": {"r²SCAN+rVV10": -0.6, "rev-vdW-DF2": -0.51, "optB88-vdW": -0.7, "spread": "0.19 eV (32%)"}, "vibrations": "estimated", "desorption": {"log10_prefactor_per_second_at_250_C": 16.3, "log10_rate_constant_per_second": {"r²SCAN+rVV10": [10.4, 11.6, 12.3], "rev-vdW-DF2": [11.6, 12.5, 13.1], "optB88-vdW": [9.3, 10.6, 11.5], "spread": [2.3, 1.9, 1.6]}}}, "fastest_reaction_by_r²SCAN+rVV10_at_250_C": {"equation": "RuCp₂ → C₁₀H₉Ru* + H*, by C–H scission", "doubts": ["Some of these results are doubtful; see the notes after them."], "sort": "scission of one of its C–H bonds", "lengths_at_its_top_Å": {"C–H, parting": 1.75}, "barrier_eV": {"r²SCAN+rVV10": 1.92, "rev-vdW-DF2": 2.1, "optB88-vdW": 2.14, "spread": "0.22 eV (11%)"}, "top_eV": {"r²SCAN+rVV10": 1.31, "rev-vdW-DF2": 1.59, "optB88-vdW": 1.44, "spread": "0.28 eV (21%)"}, "reaction_energy_eV": {"r²SCAN+rVV10": 0.35, "rev-vdW-DF2": 0.77, "optB88-vdW": 0.6, "spread": "0.42 eV (120%)"}, "vibrations": "estimated", "log10_prefactor_per_second_at_250_C": 11.4, "notes_on_the_results": {"doubts": ["By r²SCAN+rVV10 at 250 °C its H could return within a second, so its rate holds only if that H is carried off.", "Its saddle wasn't followed down to the reactants and the products.", "The search moved inhibitors by up to 2.5 Å across the face, and the energies include that. No barrier to those moves was calculated, so the layer may block more than this shows."]}}, "log10_rate_of_the_fastest_reaction_per_site_per_second": {"r²SCAN+rVV10": [-15.8, -12.9, -11.0], "rev-vdW-DF2": [-19.1, -15.6, -13.3], "optB88-vdW": [-17.3, -14.2, -12.0], "spread": [3.3, 2.7, 2.3]}}}, "precursor_on_a_layer_with_one_molecule_missing": {"Cu(111)": {"note": "These take the layer as given, though r²SCAN+rVV10 doesn't show it to stay at 150 °C.", "cell": "1.48 nm², with 153 atoms in the slab and its layer, 2×2 k-points and a cutoff of 510 eV", "not_searched": ["No attack on the inhibitor was searched, since none of the usual sorts suits it and this precursor.", "The clean face's reaction RuCp₂ → Ru(C₅H₅)* + C₅H₅* wasn't searched here."], "whole_molecule": {"shortest_distances_Å": {"its H to the face's Cu": 2.72}, "height_of_its_Ru_above_the_undisturbed_layer's_highest_heavy_atom_Å": 1.1, "bader_charge_of_the_bound_molecule_e": -0.04, "binding_energy_eV": {"r²SCAN+rVV10": -0.9, "rev-vdW-DF2": -0.74, "optB88-vdW": -0.99, "spread": "0.25 eV (28%)"}, "vibrations": "estimated", "desorption": {"log10_prefactor_per_second_at_250_C": 16.3, "log10_rate_constant_per_second": {"r²SCAN+rVV10": [6.9, 8.8, 9.9], "rev-vdW-DF2": [8.8, 10.3, 11.2], "optB88-vdW": [5.8, 7.8, 9.2], "spread": [3.0, 2.5, 2.0]}}}, "fastest_reaction_by_r²SCAN+rVV10_at_250_C": {"equation": "RuCp₂ → C₁₀H₉Ru* + H*, by C–H scission", "doubts": ["Some of these results are doubtful; see the notes after them."], "sort": "scission of one of its C–H bonds", "lengths_at_its_top_Å": {"C–H, parting": 1.73}, "barrier_eV": {"r²SCAN+rVV10": 1.33, "rev-vdW-DF2": 1.44, "optB88-vdW": 1.54, "spread": "0.21 eV (16%)"}, "top_eV": {"r²SCAN+rVV10": 0.43, "rev-vdW-DF2": 0.7, "optB88-vdW": 0.55, "spread": "0.27 eV (63%)"}, "reaction_energy_eV": {"r²SCAN+rVV10": -0.52, "rev-vdW-DF2": -0.09, "optB88-vdW": -0.27, "spread": "0.43 eV (83%)"}, "vibrations": "estimated", "log10_prefactor_per_second_at_250_C": 11.8, "notes_on_the_results": {"doubts": ["By r²SCAN+rVV10 at 250 °C its H could return within a second, so its rate holds only if that H is carried off.", "Its saddle wasn't followed down to the reactants and the products.", "The search moved inhibitors by up to 2.5 Å across the face, and the energies include that. No barrier to those moves was calculated, so the layer may block more than this shows."]}}, "log10_rate_of_the_fastest_reaction_per_site_per_second": {"r²SCAN+rVV10": [-4.9, -4.1, -3.5], "rev-vdW-DF2": [-8.1, -6.7, -5.7], "optB88-vdW": [-6.2, -5.2, -4.4], "spread": [3.2, 2.6, 2.2]}}}, "comparison": {"about": "These are calculated steps on ideal slabs, and no forecast of whether or where a film grows, even where the methods agree. A rule that we built on such steps called 22 of 50 published cases of selective deposition rightly (44%), where always saying “no selectivity” gets 25. What follows comes from the same states as the rates above. The precursor's uptake is how often an empty site gains it for at least a second. Where the bound molecule stays that long, every collision is assumed to count, less any that a calculated saddle before that state turns back. Otherwise it's the collisions times the chance of its likeliest reaction that leaves its central atom there. It has a range where a product can fall back or carry that atom off, or where the whole molecule, if it ignored its neighbours, would fill most sites but leaves within a second, as the further step that uses that state up takes a second or no time. Where r²SCAN+rVV10 has a by-product leave within that second, its calculated exit is the further step, and gives no range. By our own criterion the inhibitor stays where a lone molecule takes the layer's form within 100 s at 100 Pa, and then can't return to the gas within a second. A form that loses an H to a metal, or an acidic one to a bare metallic nitride's N or a metal's adsorbed O (whose hop to the metal is assumed), stays instead unless it's over 0.2 eV uphill in free energy, with that H adsorbed or gone as H₂ at 0.1 Pa, and always where we lack the H's energy. The layer is then taken to be complete, unless heat removes one of its molecules, or takes one over the top of a scission on a metal (other than a β hydrogen's), within a second, which may only thin it, and the precursor then has no rate. Nor has it where a form that wouldn't last crosses such a top, or loses one of two fragments other than H, sooner than it returns to the gas. Otherwise, where no form stays the surface is taken to be clean, though a few molecules may still break there, and where only another form does, whose layer wasn't calculated, the precursor has no rate. A layer is full by our own cut-off on what a further molecule gains, and a missing molecule's site is as it was before the inhibitor came. Further bonds, cross-links and reactions of a molecule's leftover ligands are left out, and only a few sorts of loss were searched. A form that has given off a by-product is assumed not to return, though on a hydroxylated oxide it might, by taking a neighbouring OH's proton.", "the_inhibitor's_fate": {"Cu(111)": {"note": "These leave out its decomposition, which has no calculated rate.", "r²SCAN+rVV10": ["stays in another form", "stays unless it decomposes", "stays unless it decomposes"], "rev-vdW-DF2": ["stays but may not fill its layer", "stays but may not fill its layer", "stays only if its by-product can't return"], "optB88-vdW": ["stays but may not fill its layer", "stays only if its by-product can't return", "stays only if its by-product can't return"]}, "SiOCH": {"r²SCAN+rVV10": ["reacts too slowly to stay", "reacts too slowly to stay", "reacts too slowly to stay"], "rev-vdW-DF2": ["reacts too slowly to stay", "reacts too slowly to stay", "reacts too slowly to stay"], "optB88-vdW": ["reacts too slowly to stay", "reacts too slowly to stay", "reacts too slowly to stay"], "HSE06-D3(BJ)": ["reacts too slowly to stay", "reacts too slowly to stay", "reacts too slowly to stay"], "ωB97M-V": ["reacts too slowly to stay", "reacts too slowly to stay", "reacts too slowly to stay"]}}, "log10_of_the_precursor's_uptake_on_Cu(111)_over_that_on_SiOCH": {"without the inhibitor": {"r²SCAN+rVV10": [18.2, 14.0, 11.1], "rev-vdW-DF2": [14.1, 10.6, 8.5], "optB88-vdW": [11.2, 8.3, 6.5], "spread": [7.0, 5.7, 4.6]}}, "at_250_C": {"the inhibitor": "By r²SCAN+rVV10, on Cu(111) the inhibitor stays unless it decomposes, and on SiOCH it reacts too slowly to stay. On Cu(111) the layer's form lasts only if the H that it loses is carried off. On Cu(111) no rate is given for the layer's loss by heat or H₂.", "without the inhibitor": "By r²SCAN+rVV10, on Cu(111) the precursor is taken up by reacting (RuCp₂ → C₁₀H₉Ru* + H*, by C–H scission), at about 10^-1 s⁻¹. On Cu(111) that holds only if the H that it loses doesn't return, which is unlikely unless it reacts further, as the step is uphill in free energy even with that H gone as H₂. On SiOCH the precursor is taken up by reacting (O–H* + RuCp₂ → O–Ru(C₅H₅)* + CpH), at under 10^-10 s⁻¹. On SiOCH that reaction may have an easier way than the one that is given, so the rate may be too low. Its calculated uptake is at least tenfold faster on Cu(111) by all 3 methods."}}, "run_times": {"about": "Measured hours of all the calculations that this pair draws on, most of which other records share. A card is a GPU.", "programs": ["dft", "dft", "PET-MAD-S 1.6.0", "dft-python", "simple-dftd3 1.7"], "r²SCAN+rVV10": {"core_hours": 1052.14}, "rev-vdW-DF2": {"core_hours": 111.68}, "optB88-vdW": {"core_hours": 122.99}, "HSE06-D3(BJ)": {"core_hours": 0.12, "card_hours": 0.07}, "ωB97M-V": {"core_hours": 0.43, "card_hours": 0.15}, "searches, and other runs": {"core_hours": 325.79, "card_hours": 0.14}}}